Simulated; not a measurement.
{"formula": "LaAuCd2", "space_group": "Cmcm", "property": "Bader charges", "method": {"name": "r²SCAN, with Bader's analysis of the density", "program": "our DFT code", "known_error": "In our tests on over 100 crystals, our DFT code's and VASP's mean charges of an element differed by 0.01 e in the median, and by about 0.3 e at most, in perchlorates, where our DFT code's match a calculation with all the electrons."}, "notes": ["A Bader charge is not an oxidation state: in a salt it's usually smaller, and in an alloy it also counts how the atoms share the space.", "Our own script averages the atoms' charges, and gives any maximum of the density on a bond between two like atoms of a non-metal or metalloid to those atoms.", "Electrons between the atoms, as in an electride, count as an atom's unless the density has a maximum there.", "The values leave out spin–orbit coupling."], "values": {"mean_charges_e": {"La": 1.48, "Au": -1.19, "Cd": -0.15}, "mean_basin_volumes_Å3": {"La": 23.9, "Au": 26.5, "Cd": 23.3}}, "structure": {"cell": {"a": 4.641, "b": 10.417, "c": 8.019}, "sites": [["La", "4c", 0, 0.0721, 0.25], ["Au", "4c", 0, 0.7775, 0.25], ["Cd", "8f", 0, 0.3637, 0.0564]], "relaxed_in": "r²SCAN", "starting_structure": "a calculated one from the Open Quantum Materials Database"}, "ground_state": {"method": "r²SCAN", "program": "our DFT code", "energy_above_hull_meV_per_atom": 0, "magnetic_order": "none"}, "run_times": {"this_property": ["Our DFT code, r²SCAN single point with Bader charges (8 atoms, 480 k-points): 57 s on 4 vCPUs (Intel Xeon)."]}}